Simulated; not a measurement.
{"formula": "Zr5TiNi6", "space_group": "C2/m", "property": "plasma frequency and Fermi velocity", "method": {"name": "r²SCAN", "program": "The DFT code and BoltzTraP2 26.3.1", "known_error": "In our tests on 28 metals, its plasma frequencies missed the measured ones by 13% in the median and were mostly too high, most of all in the magnets Fe and FeSn, at 1.7 and 2.6 times the measured."}, "notes": ["BoltzTraP2 interpolated the bands from 2430 irreducible k-points. The sums over the Fermi surface are at 300 K, without spin–orbit coupling. The plasma frequency is Drude's, unscreened. All electrons are taken to have one mean free path λ, which isn't calculated. Correlations that make electrons heavier are left out."], "structure": {"cell": {"a": 14.507, "b": 4.035, "c": 6.726, "beta": 102.1}, "sites": [["Zr", "2a", 0, 0, 0], ["Zr", "4i", 0.3241, 0, 0.9148], ["Zr", "4i", 0.3272, 0, 0.4205], ["Ti", "2c", 0, 0, 0.5], ["Ni", "4i", 0.1328, 0, 0.325], ["Ni", "4i", 0.1352, 0, 0.8004], ["Ni", "4i", 0.499, 0, 0.2785]], "relaxed_in": "r²SCAN", "starting_structure": "a calculated one from the Alexandria database"}, "values": {"plasma_frequency_eV": 2.73, "rms_fermi_velocity_1e5_m_per_s": 2.47, "resistivity_times_mean_free_path_1e-16_ohm_m2": 18.2, "lowest_plasma_frequency_eV": 2.19, "highest_plasma_frequency_eV": 3.0, "resistivity_times_mean_free_path_along_best_axis_1e-16_ohm_m2": 15.2, "resistivity_times_mean_free_path_along_worst_axis_1e-16_ohm_m2": 25.2}, "ground_state": {"method": "r²SCAN", "program": "dft", "energy_above_hull_meV_per_atom": 43, "magnetic_order": "none"}, "notes_on_the_results": {"notes": ["The plasma frequency is 3.00 eV along b, 2.92 at 11° from c and 2.19 at 11° from the normal to the bc plane, with a root mean square of 2.73. On their own k-mesh, these sums have 0.75 states per eV and atom at the Fermi level.", "The resistivity times λ is 15.2 × 10⁻¹⁶ Ω m² at 13° from c, 16.7 along b and 25.2 at 13° from the normal to the bc plane, with a harmonic mean of 18.2.", "The remaining notes are on the crystal's structure and ground state.", "The crystal's relaxation began in space group Immm with 12 atoms in the primitive cell, and didn't keep that symmetry."]}, "run_times": {"this_property": ["r²SCAN single point with band energies, 9 runs (12 atoms, 240 k-points): from 47 s (bands at 121 k-points) to 5.8 min (bands at 810 k-points) on 4 vCPUs (Intel Xeon), summing to 27 min.", "BoltzTraP2, band interpolation and Boltzmann transport, 4 runs (12 atoms, 9 bands): from 3 s (121 irreducible k-points) to 36 s (2,430 irreducible k-points) on 4 vCPUs (AMD EPYC), summing to 48 s.", "Together these used 1.8 vCPU-hours."]}}